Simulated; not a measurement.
{"formula": "PdV4Te8", "space_group": "R-3m", "property": "magnetic ground state among collinear orders", "method": {"name": "r²SCAN+rVV10", "program": "dft", "known_error": "On metals of V to Ni other than oxides and halides in our tests, it told rightly whether a magnet has a net moment or is an antiferromagnet in 82 of 96, made strong magnets' net moments 14% too large on average, and gave moments to 13 of 22 that have no magnetic order. Its competing phases and elements may have used any of our builds. Put on one zero, their energies agreed within 0.13 meV per atom in nine of ten, but about one magnetic run in fifty ended in another state."}, "notes": ["The moments are spins alone, and a site's is that within a sphere whose radius is about 0.4 of its atom's shortest bond.", "A label such as V1 counts that element's sites, in the structure's order.", "The values with spin–orbit coupling rest on a further run, with no atom moved and the spins started along c. All the others leave it out.", "The polarisation is averaged over about 0.1 eV.", "Moments that are too large can reverse the polarisation's sign, as they do in iron.", "In our tests, without rVV10, r²SCAN made most magnetic metals' net moments too large, a few by over half. A weak moment can be several times too large, and even a large one may not be real."], "caution": "Some of these results are doubtful; see the notes after them.", "structure": {"cell": {"a": 7.385, "c": 21.031}, "sites": [["Pd", "3a", 0, 0, 0], ["V", "3b", 0, 0, 0.5], ["V", "9d", 0.5, 0, 0.5], ["Te", "6c", 0, 0, 0.2477], ["Te", "18h", 0.1648, 0.8352, 0.0845]], "relaxed_in": "r²SCAN+rVV10", "starting_structure": "a calculated one from the Alexandria database"}, "values": {"magnetic_order": "ferrimagnetic", "kind_of_order_is_decided_in_this_method": false, "net_moment_μB_per_formula_unit": 1.39, "magnetisation_T": 0.049, "site_moments_μB": {"Pd": -0.4, "V1": -2.39, "V2": 1.68, "Te1": -0.16, "Te2": -0.07}, "spin_polarisation_at_fermi_level_percent": 4, "with_spin_orbit": {"sizes_of_spin_moments_μB": {"Pd": 0.37, "V": {"from": 1.7, "to": 2.38}, "Te": 0.09}, "net_spin_moment_μB_per_formula_unit": 1.49}, "without_it_on_the_same_k_points": {"sizes_of_spin_moments_μB": {"Pd": 0.37, "V": {"from": 1.67, "to": 2.38}, "Te": 0.09}, "net_spin_moment_μB_per_formula_unit": 1.39}, "list_of_orders": [{"order": "the ground state's order (spins opposed in all of the V1–V2 pairs at 3.76 Å and all at 7.12 Å)", "energy_meV_per_magnetic_atom": -25}, {"order": "spins opposed in all of the V1–V2 pairs at 3.76 Å and none at 7.12 Å (no moment on Pd)", "energy_meV_per_magnetic_atom": -6.3}, {"order": "spins opposed in 2/3 of the V1–V2 pairs at 3.76 Å and 2/3 at 7.12 Å (0.3 μB on Pd)", "energy_meV_per_magnetic_atom": -4.9}, {"order": "spins opposed in none of the V1–V2 pairs at 3.76 Å and all at 7.12 Å (no moment on Pd)", "energy_meV_per_magnetic_atom": -2.6}, {"order": "parallel spins (0.1 μB on Pd)", "energy_meV_per_magnetic_atom": 0}]}, "ground_state": {"method": "r²SCAN+rVV10", "program": "dft", "energy_above_hull_meV_per_atom": 146}, "notes_on_the_results": {"notes": ["By their coarse meshes of k-points, the list's energies can be several meV off.", "The magnetic order is undecided, since the lowest states are too close to rank with confidence. One of them has opposed spins and no net moment, and the values are for another. Spins are opposed in all of the V1–V2 pairs at 3.69 Å and in none of the V2–V2 pairs at 3.69 Å. The pairs that Te bridges at over 140° are Pd–Te–V at 5.52 Å (179°), all parallel.", "This is the lowest state found from nine collinear starts. The list's distances and energies, per V, are from rougher runs with fewer k-points, on the structure relaxed from parallel spins. With the two compared states relaxed and with the full k-points, this state lies 40 meV per V below parallel spins. The list leaves out further states, from +4.5 up.", "The V ions lie on a symmetry axis and, by a rough count from the net moment, may have their d level partly filled, and no run started from a Jahn–Teller distortion that alternates from ion to ion. So r²SCAN+rVV10 could have missed a gap that needs such a distortion, or an order of the orbitals or charges."]}}